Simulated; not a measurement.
{"formula": "AgCo2S4", "space_group": "Fd-3m", "property": "band gap", "method": {"name": "HSE06, without phonons or spin–orbit coupling", "program": "dft", "known_error": "In our tests HSE06 closed several narrow gaps, of up to 0.3 eV, and an optical one of 0.75 eV. A zero can also be false where the real crystal has a lower symmetry."}, "notes": ["The calculation keeps the crystal's symmetry, so it could miss a gap that needs orbitals or charges to order, or atoms to pair."], "values": {"band_gap_eV": 0.0}, "structure": {"origin_choice": 2, "cell": {"a": 9.707}, "sites": [["Ag", "8a", 0.125, 0.125, 0.125], ["Co", "16d", 0.5, 0.5, 0.5], ["S", "32e", 0.2684, 0.2684, 0.2684]], "relaxed_in": "r²SCAN", "starting_structure": "a calculated one, made by putting other elements into a structure from the Materials Project or the Crystallography Open Database and relaxing it with the learned potential PET-OMat"}, "ground_state": {"method": "r²SCAN", "program": "dft", "energy_above_hull_meV_per_atom": 29, "band_gap_eV": 0.0, "magnetic_order": "none"}, "run_times": {"this_property": ["HSE06 single point with band energies (14 atoms, 4×4×4 k-mesh, bands at 1 k-point): 16 s on 16 vCPUs (AMD EPYC).", "HSE06 single point (14 atoms, 4×4×4 k-mesh): 15 s on 16 vCPUs (AMD EPYC).", "Together these used 8.3 vCPU-minutes."]}}